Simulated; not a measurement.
{"formula": "Cr3Ni12Al", "space_group": "P4/mmm", "property": "magnetocrystalline anisotropy and orbital moments", "method": {"name": "r²SCAN with spin–orbit coupling, in the projected form, by second variation, summed by tetrahedra", "program": "dft", "known_error": "On 20 ferromagnetic metals in our tests, given their measured structures and orders, it had the measured easy direction for 16 and the anisotropy constant within a factor of two for 10, but another order can reverse its sign. r²SCAN has no unique form for spins that can tilt. On 60 random magnets with small cells, in the DFT code but with smearing, older PAW data and coarser k-meshes, the spin–orbit part in its multicollinear form, which we trust less, differed from the projected form's by a median of 21%, and had the other sign for 6. In the projected form, second variation came within 10% of self-consistent runs for 56 of the 58 of those that had both."}, "notes": ["The anisotropy field is 2K/M, the magnetic hardness is √(K/μ₀M²), and the bound on the energy product is for a coercivity as large as that field.", "The anisotropy is for 0 K, and includes the dipolar energy. We haven't tested the orbital moments against measurements.", "An element's sites are numbered as they come in the structure.", "The remaining notes are on the crystal's structure and ground state.", "r²SCAN puts the magnetic metals Cr, Fe and Co too low in energy beside many of their compounds, so one that has been made can seem unstable, most of all where that element is among its competing phases.", "r²SCAN can give a metal moments that are too large, or that the real one lacks, and can choose the wrong order."], "structure": {"cell": {"a": 3.524, "c": 14.119}, "sites": [["Cr", "1a", 0, 0, 0], ["Cr", "2g", 0, 0, 0.2501], ["Ni", "1c", 0.5, 0.5, 0], ["Ni", "1d", 0.5, 0.5, 0.5], ["Ni", "2h", 0.5, 0.5, 0.2509], ["Ni", "4i", 0, 0.5, 0.1257], ["Ni", "4i", 0, 0.5, 0.375], ["Al", "1b", 0, 0, 0.5]], "relaxed_in": "r²SCAN", "starting_structure": "a calculated one from the Alexandria database"}, "values": {"anisotropy_constant_MJ_per_m3": 0.093, "anisotropy_energy_meV_per_magnetic_atom": 0.034, "easy_axis": "c", "direction_is_clear_of_the_k_point_error": true, "anisotropy_field_T": 0.62, "magnetic_hardness_parameter": 0.91, "bound_on_the_energy_product_kJ_per_m3": 28, "spin_magnetisation_T": 0.38, "orbital_moments_μB": {"spins along c": {"Cr1": 0.005, "Cr2": 0.002, "Ni1": 0.026, "Ni2": 0.014, "Ni3": 0.021, "Ni4": 0.026, "Ni5": 0.024}, "spins along a": {"Cr1": 0.006, "Cr2": 0.001, "Ni1": 0.028, "Ni2": 0.022, "Ni3": 0.02, "Ni4": 0.025, "Ni5": 0.021}}}, "ground_state": {"method": "r²SCAN", "program": "dft", "energy_above_hull_meV_per_atom": 17, "magnetic_order": "ferrimagnetic"}, "notes_on_the_results": {"notes": ["Spin–orbit coupling is added to the collinear state by second variation. In r²SCAN the spin moments within atomic spheres are Cr1 2.63, Cr2 2.46, Ni1 −0.18, Ni2 −0.31, Ni3 −0.14, Ni4 −0.20, Ni5 −0.25 μB. The magnetic atoms are taken to be those of Cr1 and Cr2.", "The easy axis is c. Spins at right angles to it, along a, cost 0.0340 meV per magnetic atom more, so K = 0.093 MJ/m³, to within about 0.023 from the k-points and how they are summed.", "In meV per magnetic atom, the energy along a less that along c is made of +0.049 from spin–orbit coupling in second variation with smearing, +0.004 from removing the smearing and −0.019 from the dipolar fields between the atoms (without a sample's shape). Half the change in each element's spin–orbit energy is Cr +0.000, Ni +0.048, Al +0.000. That splits what two elements cause together equally between them, and would add up to the first part if second order were exact.", "Orbital moments are means over a site's atoms, projected on orthogonalised (Löwdin) atomic orbitals, in second variation, and positive where parallel to the atom's spin.", "The dipolar part is summed over the spin density of the run without spin–orbit coupling. It leaves out each atom's field on itself, taking an atom to be all the points that lie nearest to it.", "In its projected form, r²SCAN sees the spin density only along the direction that is being tested, so a tilt of the spins away from that direction has no exchange field.", "The finest k-mesh has 2,904 points. The directions' energies are summed on it by tetrahedra, which have no smearing but converge more slowly with the k-mesh. The density, the spin and orbital moments and the elements' shares have a Gaussian smearing of 0.1 eV. The PAW data and the cutoff, of 528 eV, are the defaults of the DFT code."]}, "run_times": {"this_property": ["r²SCAN single point (16 atoms, 363 k-points, spin-polarised): 25 s on 8 vCPUs (Intel Xeon).", "NumPy and SciPy, dipolar sum over the spin density: 6 s on 8 vCPUs (Intel Xeon).", "r²SCAN single point with force-theorem magnetic anisotropy, continued from the converged state (16 atoms, 363 k-points, 2,904-point k-mesh for the non-self-consistent bands, spin-polarised): 4.4 min on 8 vCPUs (Intel Xeon).", "Together these used 39 vCPU-minutes."]}}